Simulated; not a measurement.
{"formula": "Hg2TaBr5", "space_group": "I4mm", "property": "refractive index and optical absorption", "method": {"name": "r²SCAN+rVV10 by independent particles, moved to HSE06's gap, without excitons, local fields, phonons or spin–orbit coupling", "program": "dft"}, "notes": ["Local fields would lower the index and the absorption most for light polarised perpendicular to its chains. If p, d or f levels of Hg form a band edge, spin–orbit coupling mixes them, which can brighten a weak or forbidden transition, though not one that parity forbids, and can shrink the spread between polarisations.", "Coordinates of k are in the reciprocal axes of the conventional cell."], "caution": "Some of these results are doubtful; see the notes after them.", "structure": {"cell": {"a": 9.163, "c": 6.243}, "sites": [["Hg", "4b", 0, 0.5, 0], ["Ta", "2a", 0, 0, 0.2798], ["Br", "2a", 0, 0, 0.6621], ["Br", "8c", 0.1842, 0.1842, 0.1835]], "relaxed_in": "r²SCAN+rVV10", "starting_structure": "a calculated one from the Alexandria database"}, "values": {"refractive_index_at_589_nm": null, "onset_of_direct_absorption_at_1_per_μm_eV": null}, "ground_state": {"method": "r²SCAN+rVV10", "program": "dft", "energy_above_hull_meV_per_atom": 111, "magnetic_order": "none"}, "notes_on_the_results": {"notes": ["The unshifted direct gap is under 0.15 eV. The dipoles grow as one over that gap, and a shift doesn't shrink them, so the absorption near the edge can be far too high. So none of the figures in these notes is given as a value.", "Optical spectrum by independent particles, in the DFT code with r²SCAN+rVV10, without excitons, local fields, phonons or spin–orbit coupling. Every transition is moved up by 0.06 eV, which makes the least direct gap 0.15 eV, as in HSE06. That is also its band gap, to within 0.02 eV.", "The transition across r²SCAN+rVV10's least direct gap, at the zone-boundary point k = (0.5, 0.5, 0), is weak: its Kane energy 2|p|²/m is 0.33 eV, as a mean over polarisations (0.49 across c and 0.00 along c). The first one at that point whose mean Kane energy is 1 eV or more lies 2.02 eV higher.", "Averaged over polarisations, absorption reaches 1 per μm (10⁴ cm⁻¹) at 0.16 eV, which is 0.04 eV above the band gap of 0.13 eV, and 10 per μm at 0.78 eV. At 589 nm (2.10 eV) it is 13 per μm.", "Some polarisation reaches 1 per μm at 0.15 eV, and at 0.29 eV all of them do, a spread of 0.14 eV. By axis, it is first reached at 0.15 eV across c and 0.29 eV along c.", "Up to 7 eV, the mean ε₂, smoothed by 0.1 eV, has peaks of 7.6 at 0.5 eV, 4.9 at 2.3 eV, 4.8 at 3.5 eV and 5.3 at 6.0 eV.", "With the ions held, the mean permittivity is 15.79 in the static limit, for a long-wave index of 3.97 and a birefringence of 0.087. At 589 nm the mean refractive index is 2.59 (2.42 across c and 3.01 along c), with a birefringence of 0.590. That photon's energy lies above the direct gap, so the index there is the real part of a complex one, and can change fast with the wavelength. The mean index doesn't rise from 656 nm to 486, where it is 2.59 and 2.29, so it has no Abbe number.", "Sunlight (AM1.5G) offers 69.0 mA/cm² above the band gap of 0.13 eV, of which a film 500 nm thick on a mirror, with no reflection at its front, absorbs 68.8. With only the radiative loss of a perfect absorber with that gap, the film's efficiency would be 0.4%.", "The remaining notes are on the crystal's structure and ground state.", "The crystal's relaxation moved far from the starting structure.", "In r²SCAN+rVV10, a gap as narrow as this crystal's is often half the real one, or less.", "Spin–orbit coupling takes the ground state's density of states at the Fermi level from 0.00 to 0.08 per eV per atom."], "on_the_method": {"known_error": "Our tests don't cover a spectrum that fails its checks."}}, "run_times": {"this_property": ["HSE06 single point with band energies, 3 runs (8 atoms, 81 k-points): from 21 s (bands at 1 k-point) to 35 s (bands at 4 k-points) on 16 vCPUs (Intel Xeon), summing to 88 s.", "HSE06 single point (8 atoms, 81 k-points): 26 s on 16 vCPUs (Intel Xeon).", "r²SCAN+rVV10 single point with independent-particle optics (8 atoms, 256 k-points, 128-point k-mesh for the optics, 95 bands, k·p interpolation between the k-points): 69 s on 4 vCPUs (Intel Xeon).", "r²SCAN+rVV10 single point with independent-particle optics (8 atoms, 256 k-points, 1 k-point for the optics, 17 empty bands): 91 s on 4 vCPUs (Intel Xeon).", "Together these used 41 vCPU-minutes."]}}